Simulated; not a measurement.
{"step": "CHC* → C2* + H*", "face": "γ-TiAl(110)", "about": "Part of a network of reactions for the thermal atomic layer deposition of TiAl on itself. The slab was cut from the crystal at rev-vdW-DF2's lattice (a = 2.808, c = 4.064 Å), and is 8.4 Å thick, with its lowest 57% of atoms held and Al outermost. Its indices are those of the usual four-atom cell, whose a is √2 times that one. In rev-vdW-DF2 it had the lowest surface energy, by only 1 to 3%, of 8 endings of 5 low-index faces that aren't polar, each in its smallest cell, at chemical potentials midway between those of the film's equilibria with its two neighbouring solids. In rev-vdW-DF2's tests of this slab with Cl, CO and an adatom, a finer k-mesh than the energies' moved an energy of adsorption by up to 0.02 eV (1.3%), a wider cell (where the site was the same) by 0.02 eV (1.4%), and more held layers by 0.09 eV (6.0%), where the percentages are of those energies' mean size. The film is taken to be this form of the crystal, though it may grow in another, or be amorphous. The clean slab has no moment in rev-vdW-DF2, but r²SCAN+rVV10 has a magnetic state that is 5 meV an atom lower, which isn't used.", "method": "Plane-wave PAW DFT in our DFT code. rev-vdW-DF2 made the structures and vibrations, from starts that learned potentials proposed, and r²SCAN+rVV10, optB88-vdW and RPBE are single points on those structures. optB88-vdW is close kin to rev-vdW-DF2, so their agreement shows little, and RPBE has no dispersion, so it binds large fragments too weakly. A star marks what is adsorbed. Each fragment is alone in its cell on a clean face, where a film that grows is crowded and rough. Energies are electronic, with no zero-point energy unless they say so. The slab is Al48Ti36, with its lowest 48 atoms held, in a cell of 1.37 nm² by 22.5 Å, with a dipole correction. Its k-mesh is 2×2 shifted for structures and 3×3 for energies, which are extrapolated from a Gaussian smearing of 0.2 eV. Each energy had a search for lower electronic states. rev-vdW-DF2's also tested for a magnet, and the other methods have spin only where it found one. Wavenumbers are with the slab held still, so by the reduced mass the stretch of a bond to one of its atoms is too low, by up to about half where that atom is much the lighter. Reactants and products are each at their lowest found, and apart, from runs that aren't among those timed here. Atoms count as bonded within 1.22 times the sum of their covalent radii plus 0.1 Å, and hollows of different stacking aren't told apart.", "search": "The learned potential PET-MAD began 18 scans and 40 guesses with the bonds half made, and refined the lowest, which it also tried at 24 other places. Another learned potential climbed from 32 copies of the lowest tops. DFT tried 3 of the lowest paths, and a lower one may exist. Moves between sites and conformers are taken to be faster than the step. One calculator jumped between all these structures, which is the likely cause of any warning on its trajectory's energy.", "known_errors": ["Against 15 barriers of small molecules on Ru, Rh, Ir and NiAl, derived from measurements (three are those of functionals that match molecular beams, one of them RPBE), the mean absolute error was 0.41 eV (46% of the mean size) in rev-vdW-DF2, 0.50 (55%) in r²SCAN+rVV10, 0.35 (39%) in optB88-vdW and 0.16 (18%) in RPBE. On average rev-vdW-DF2 put the 7 from the gas 0.56 eV (77%) too low, the 5 splittings on the surface 0.29 eV (31%) too low and the 3 recombinations 0.28 eV (22%) too high. In rev-vdW-DF2, 29 differences between them of over 0.2 eV (0.87 on average) were 58% off, and 86% had the right sign. So rev-vdW-DF2 missed our pass mark (0.2 eV and 25%, with differences under 50% off and 85% right in sign). RPBE met it. Trends between faces are barely tested. No measured case had a halogen, a precursor or a large ligand, or was on Mo or a silicide.", "A random 162 steps were searched again on PET-MAD alone, about three times as hard and from another seed. In rev-vdW-DF2 its top was over 0.1 eV lower (about 14% of a typical barrier) in 24, and that much higher in 11. Only 10 of the lower ones were converged saddles that lead to the products, and those were at most 0.5 eV lower.", "As a test of the program alone, VASP made r²SCAN+rVV10 single points on the same structures for 1099 steps of smaller fragments without spin. Its barriers differed from our DFT code's by a mean 0.004 eV (0.6% of their mean size), and by at most 0.03."], "outcome": "The top is a saddle that was converged on DFT's forces, with a negative curvature along its mode. DFT relaxations from its two sides gave the structures before and after it. Those could stop at 0.05 eV/Å, so either may be a shelf and no true minimum.", "top_above_the_reactants_eV": {"rev-vdW-DF2": 1.28, "r²SCAN+rVV10": 1.41, "optB88-vdW": 1.25, "RPBE": 1.38, "range": "0.16 eV, 12% of their mean size (0.16 eV without RPBE)"}, "reaction_energy_eV": {"rev-vdW-DF2": 0.21, "r²SCAN+rVV10": 0.28, "optB88-vdW": 0.14, "RPBE": 0.36, "range": "0.22 eV, 89% of their mean size (0.14 eV without RPBE)", "signs": "agree"}, "rates": {"about": "By transition-state theory, at kT/h over the highest in free energy of the top and the two sides, with no tunnelling, diffusion or count of equivalent paths. Where two fragments meet, a constant is per site, and is to be multiplied by both coverages. The adsorbate's atoms vibrate harmonically on a rigid slab, with imaginary modes and those under 50 cm⁻¹ raised to that, which understates the entropy of what is loosely bound.", "°C": [200, 300, 400], "forward": {"rev-vdW-DF2_zero_point_change_to_the_top_eV": -0.15, "rev-vdW-DF2_prefactor_over_the_top_at_300_°C_per_s": "1.4e+13", "log10_rate_constant_per_s": {"rev-vdW-DF2": [1.0, 3.2, 4.7], "r²SCAN+rVV10": [-0.4, 2.0, 3.7], "optB88-vdW": [1.3, 3.5, 5.0], "RPBE": [-0.1, 2.3, 3.9], "range": [1.7, 1.5, 1.3], "range_without_RPBE": [1.7, 1.5, 1.3]}}, "backward": {"rev-vdW-DF2_zero_point_change_to_the_top_eV": -0.05, "rev-vdW-DF2_prefactor_over_the_top_at_300_°C_per_s": "6.3e+12", "log10_rate_constant_per_s": {"rev-vdW-DF2": [1.9, 3.9, 5.2], "r²SCAN+rVV10": [1.3, 3.3, 4.8], "optB88-vdW": [1.5, 3.5, 4.9], "RPBE": [2.4, 4.3, 5.6], "range": [1.1, 1.0, 0.8], "range_without_RPBE": [0.6, 0.6, 0.4]}}}, "in_rev-vdW-DF2": {"apart": {"CHC*": "C to 2 Al and 2 Ti; C to 2 Al and 1 Ti", "C2*": "C to 1 Al and 2 Ti (×2)", "H*": "H to 1 Al and 2 Ti"}, "along_the_path": {"before": {"eV_against_the_top_on_the_structures_mesh": -0.72, "parting_C2–H3_Å": 1.1, "bonded": "C to 2 Al and 2 Ti; C to 1 Al and 2 Ti"}, "top": {"eV_against_the_top_on_the_structures_mesh": 0.0, "parting_C2–H3_Å": 1.41, "bonded": "C to 1 Al and 2 Ti (×2); H to 1 Al and 1 Ti"}, "after": {"eV_against_the_top_on_the_structures_mesh": -1.11, "parting_C2–H3_Å": 2.81, "bonded": "C to 1 Al and 2 Ti (×2); H to 1 Al and 2 Ti"}}, "at_the_top": {"bonds_to_the_slab_Å": {"C1–Al(s)": [1.9], "C1–Ti(s)": [2.16, 2.49], "C2–Al(s)": [1.94], "C2–Ti(s)": [2.3, 2.39], "H3–Ti(s)": [1.89], "H3–Al(s)": [2.0]}, "own_bonds_Å": {"C1–C2": 1.32}, "bader_charge_e": -2.47, "bader_charges_e": {"C1": -1.15, "C2": -1.0, "H3": -0.33}, "work_function_eV": {"clean": 4.29, "with_it": 4.25}, "d_band_centre_of_the_bonded_atoms_when_clean_eV": 1.13, "largest_move_of_a_slab_atom_Å": 0.55, "wavenumbers_cm-1": "731i 246 337 380 414 571 858 1203 1525", "structure_Å": "C1 0.00 0.00 0.54; C2 1.26 -0.39 0.60; H3 1.36 -1.78 0.49; Ti(s) 0.63 -1.61 -1.24; Ti(s) 0.69 1.08 -1.21; Al(s) -1.86 -0.22 0.21; Al(s) 3.16 -0.16 0.26; Al(s) 2.82 -3.05 -0.02"}}, "run_times": ["a search for a fragment's poses with the learned potential PET-MAD (87 atoms): 148 s on 16 vCPUs (AMD EPYC).", "a search for a step's saddles with the learned potential PET-MAD (87 atoms): 450 s on 16 vCPUs (AMD EPYC).", "rev-vdW-DF2 search for a saddle and its ends in our DFT code, with the learned potential PET-MAD choosing the steps (87 atoms): 575 s on 16 vCPUs (AMD EPYC).", "rev-vdW-DF2 relaxation of a slab in our DFT code (84 atoms): 24 s on 16 vCPUs (AMD EPYC).", "rev-vdW-DF2 single point on a slab in our DFT code, with a search for lower electronic states, 3 runs (84 to 87 atoms): 16 to 269 s each on 16 vCPUs (AMD EPYC).", "r²SCAN+rVV10 single point on a slab in our DFT code, with a search for lower electronic states, 2 runs (84 to 87 atoms): 80 to 116 s each on 16 vCPUs (AMD EPYC).", "optB88-vdW single point on a slab in our DFT code, with a search for lower electronic states, 2 runs (84 to 87 atoms): 35 to 39 s each on 16 vCPUs (AMD EPYC).", "RPBE single point on a slab in our DFT code, with a search for lower electronic states, 2 runs (84 to 87 atoms): 23 to 25 s each on 16 vCPUs (AMD EPYC).", "searches for saddles and their ends with a learned potential, and not DFT (87 atoms): 20 s on one shared H100.", "rev-vdW-DF2 force constants of an adsorbate by finite differences in our DFT code (87 atoms): 178 s on 16 vCPUs (AMD EPYC)."]}